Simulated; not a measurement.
{"formula": "Ca4Ag3Bi", "space_group": "R-3m", "property": "relaxed structure and formation energy", "method": {"name": "r²SCAN", "program": "dft", "known_error": "On alloys and other crystals with few anions or none in our tests, it missed measured formation enthalpies by 0.05 eV per atom and volumes by 1.5% on average. Its competing phases and elements may have used any of our builds. Put on one zero, their energies agreed within 0.13 meV per atom in nine of ten, but about one magnetic run in fifty ended in another state."}, "notes": ["A learned potential took the relaxation's first steps, and DFT finished it. No distortion of lower symmetry was looked for, except any that an order of spins or orbitals brings, so the crystal may be unstable against one.", "The hull is built from a list of measured and predicted phases of these elements, in the same method. Most of those were relaxed by a learned potential and then loosely by DFT, which in a few left the potential's cell as it was.", "In our tests the cohesive energies of 22 transition metals missed by 0.4 eV per atom on average, and a compound carries its elements' errors in proportion.", "Without spin–orbit coupling, which lowers free atoms of Tl, Pb, Bi and Po, the cohesive energy is too high.", "The states at the Fermi level are averaged over about 0.1 eV.", "A label such as Ca1 counts that element's sites, in the structure's order.", "The formation energy is relative to fcc Ca, fcc Ag and rhombohedral Bi.", "Our list of phases has no other structure of this formula, so none was compared."], "structure": {"cell": {"a": 5.207, "c": 27.351}, "sites": [["Ca", "6c", 0, 0, 0.1205], ["Ca", "6c", 0, 0, 0.3742], ["Ag", "3a", 0, 0, 0], ["Ag", "6c", 0, 0, 0.2634], ["Bi", "3b", 0, 0, 0.5]], "relaxed_in": "r²SCAN", "before_relaxation": {"source": "a calculated one from the Alexandria database", "space_group": "R-3m", "cell": {"a": 5.271, "c": 27.049}, "sites": [["Ca", "6c", 0, 0, 0.1211], ["Ca", "6c", 0, 0, 0.3736], ["Ag", "3a", 0, 0, 0], ["Ag", "6c", 0, 0, 0.2585], ["Bi", "3b", 0, 0, 0.5]]}}, "values": {"formation_energy_eV_per_atom": -0.48, "energy_above_hull_meV_per_atom": 65, "cohesive_energy_eV_per_atom": 2.88, "band_gap_eV": 0.0, "states_at_fermi_level_per_eV_per_atom": 0.39, "unenhanced_sommerfeld_coefficient_mJ_per_K2_per_mol_of_atoms": 0.93, "density_g_per_cm3": 5.38, "volume_Å3_per_atom": 26.76, "magnetic_order": "none", "formation_energy_with_spin_orbit_eV_per_atom": -0.473, "band_gap_with_spin_orbit_eV": 0.0, "states_at_fermi_level_with_spin_orbit_per_eV_per_atom": 0.4, "dimensions_of_bonding": 3, "is_polar": false, "nearest_neighbours_Å": {"Ca–Ag": 3.03, "Ca–Bi": 3.26}, "neighbours": {"Ca1": "3 Bi at 3.26 Å, 5 Ag (1 at 3.30, 3 at 3.31 and 1 at 3.91 Å) and 6 Ca (3 at 3.71 and 3 at 3.92 Å)", "Ca2": "7 Ag (1 at 3.03, 3 at 3.11 and 3 at 3.21 Å), 1 Bi at 3.44 Å and 6 Ca (3 at 3.71 and 3 at 3.75 Å)", "Ag1": "8 Ca (6 at 3.21 and 2 at 3.30 Å) and 6 Ag at 3.56 Å", "Ag2": "8 Ca (7 at 3.03 to 3.31 and 1 at 3.91 Å) and 3 Ag at 3.56 Å", "Bi": "8 Ca (6 at 3.26 and 2 at 3.44 Å) [cube]"}, "lowest_mixture_of_other_formulas": [{"formula": "CaAg", "space_group": "Cmcm", "share_of_atoms": 0.417, "formation_energy_eV_per_atom": -0.306, "structure_is_from": "the Materials Project"}, {"formula": "Ca5Bi3", "space_group": "Pnma", "share_of_atoms": 0.333, "formation_energy_eV_per_atom": -1.042, "structure_is_from": "the Materials Project"}, {"formula": "CaAg2", "space_group": "Imma", "share_of_atoms": 0.25, "formation_energy_eV_per_atom": -0.28, "structure_is_from": "the Materials Project"}], "energy_above_that_mixture_meV_per_atom": 65}, "notes_on_the_results": {"notes": ["The values with spin–orbit coupling rest on a further run, with no atom moved. All the others leave it out. The coupling's change in the states at the Fermi level is only rough, above all near a band's edge, since its tetrahedra aren't corrected for the bands' curvature.", "No lower state came from starting with parallel spins."]}, "run_times": {"relaxation_and_ground_state": ["The learned potential PET-MAD, first guess at the structure, which DFT may not use (8 atoms): 7 s on 4 vCPUs (AMD EPYC).", "r²SCAN single point, 5 runs (8 atoms): from 4 s (196 k-points, light settings) to 8 s (500 k-points) on 4 vCPUs (AMD EPYC), summing to 30 s.", "r²SCAN relaxation (8 atoms, 196 k-points, 5 steps): 7 s on 16 vCPUs (Intel Xeon).", "r²SCAN single point with band energies (8 atoms, 256 k-points, bands at 150 k-points): 16 s on 16 vCPUs (Intel Xeon).", "r²SCAN single point with density of states (8 atoms, 108 k-points, 864-point k-mesh for the density of states): 9 s on 4 vCPUs (AMD EPYC).", "r²SCAN+SOC single point with density of states (8 atoms, 108 k-points, 864-point k-mesh for the density of states): 23 s on 16 vCPUs (Intel Xeon).", "Together these used 15 vCPU-minutes."]}}